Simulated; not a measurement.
{"formula": "La2Au4Zn3In", "space_group": "P-4m2", "property": "orbital make-up of the electronic states", "method": {"name": "r²SCAN, with Löwdin's projections of the states", "program": "our DFT code", "known_error": "In our tests on 61 crystals, our DFT code and VASP agreed within 0.05 eV on a centre and 1 point on a share nine times in ten, but another choice of orbitals often changes a share by 10 to 60% of itself, and typically moves a centre by 0.1 eV, or by 0.3 for an early metal's d and 0.7 for a metal's p."}, "notes": ["Our DFT code projects the states on free atoms' orbitals, made orthogonal by Löwdin's method, and our own script averages over energy, so counts and shares are approximate.", "A shell's centre is the mean energy of the middle 80% of its filled states, over all its element's atoms, and its marks are the means around their 10% and 90% points. Its count includes its share of the bonds, so a formally empty shell has one too.", "In our tests against measurement (in arXiv:1505.05245 and arXiv:2007.11150), r²SCAN put the d states of Zn and Cd 1.6 to 3.2 eV too high.", "Energies are from the Fermi level, and states are counted down to −12 eV, or −17 for La 5d, Zn 3d, In 5s and In 5p. A shell may have gaps between its marks, so its centre is a mean and needn't be a level. Weight in a distant band can pull a mark far out, and the centre too.", "Densities of states are of both spins, and are converged to about 5%, except beside narrow peaks and in dips. Those at the Fermi level are averaged over about 0.1 eV, so beside a steep edge they take in its tail.", "The rest of the states lies in shells that aren't named, such as most elements' outer s, or in no orbital, as between the atoms. Most metals' empty p shells aren't projected on, so their neighbours' counts and shares take in part of that weight.", "The d shell of La is wide enough to take in part of the neighbours' states, so its weight in the filled states and at the Fermi level can be too high.", "The f shell of La is empty in the free atom, so its count is mixed in from other states, and its weight in the filled states and at the Fermi level depends much on the projection.", "These states are calculated without spin–orbit coupling, which would split Au 5d and In 5p."], "structure": {"cell": {"a": 4.504, "c": 10.624}, "sites": [["La", "2g", 0, 0.5, 0.2411], ["Au", "1a", 0, 0, 0], ["Au", "1b", 0.5, 0.5, 0], ["Au", "2g", 0, 0.5, 0.6435], ["Zn", "1c", 0.5, 0.5, 0.5], ["Zn", "2g", 0, 0.5, 0.8793], ["In", "1d", 0, 0, 0.5]], "relaxed_in": "r²SCAN", "starting_structure": "a calculated one from the Alexandria database"}, "values": {"filled_shells": {"La 5d": {"electrons_per_atom": 2.2, "centre_eV": -2.4, "lower_mark_eV": -6.4, "upper_mark_eV": -0.2}, "La 4f": {"electrons_per_atom": 0.2, "centre_eV": -1.78, "lower_mark_eV": -5.4, "upper_mark_eV": -0.1}, "Au 5d": {"electrons_per_atom": 9.7, "centre_eV": -4.89, "lower_mark_eV": -6.4, "upper_mark_eV": -3.9}, "Zn 3d": {"electrons_per_atom": 10.0, "centre_eV": -7.44, "lower_mark_eV": -7.7, "upper_mark_eV": -6.5}, "In 5s": {"electrons_per_atom": 1.4, "centre_eV": -5.76, "lower_mark_eV": -8.4, "upper_mark_eV": -1.8}, "In 5p": {"electrons_per_atom": 2.7, "centre_eV": -2.77, "lower_mark_eV": -6.5, "upper_mark_eV": -0.3}}, "states_at_the_fermi_level_per_eV_per_atom": 0.69, "mean_states_per_eV_per_atom_in_ranges_from_the_fermi_level": {"−1.5 to 0 eV": 0.45, "−0.3 to 0 eV": 0.62, "0 to 0.3 eV": 0.61, "0 to 1.5 eV": 0.53}, "shares_at_the_fermi_level_percent": {"La 5d": 41, "In 5p": 12, "Au 5d": 5, "La 4f": 4, "In 5s": 1, "the rest": 37}, "states_at_the_fermi_level_per_eV_per_atom_of_its_element": {"La 5d": 1.43, "La 4f": 0.14, "Au 5d": 0.081, "Zn 3d": 0.011, "In 5s": 0.035, "In 5p": 0.83}}, "ground_state": {"method": "r²SCAN", "program": "our DFT code", "energy_above_hull_meV_per_atom": 20, "magnetic_order": "none"}, "notes_on_the_results": {"notes": ["Within 1.5 eV of the Fermi level the density of states, per eV and atom and averaged over about 0.1 eV, is highest (0.71) at +0.45 eV. Within 1.5 eV of the Fermi level it is lowest (0.24) at the lower end of that range."]}, "run_times": {"this_property": ["Our DFT code, r²SCAN single point with density of states (10 atoms, 256 k-points, 1,575-point k-mesh for the density of states): 39 s on 16 vCPUs (AMD EPYC)."]}}